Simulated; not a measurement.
{"formula": "BaTi8O16", "space_group": "I-4", "property": "a calculation that gave no result", "of": {"calculation": "a slab", "settings": {"faces": 3, "most_electrons": 3000, "hybrid_electrons": 1200, "states": true, "thickness": 12, "hybrid": true}, "face": "(1 0 1)", "cut": "1 of 2"}, "method": {"name": "a slab, for the crystal as relaxed in r²SCAN+U (U = 1.4 eV on Ti)", "program": "dft"}, "notes": ["The remaining notes are on the crystal's structure and ground state.", "r²SCAN+U can choose the wrong magnetic order, or give one to a crystal that really has none.", "A U can give moments to a compound with one d electron that really has none, as it does the metal SrVO₃, and VO₂, whose ions really pair.", "With a U, an order of the d orbitals can distort a crystal far more than it really does."], "caution": "Some of these results are doubtful; see the notes after them.", "structure": {"cell": {"a": 14.339, "c": 5.965}, "sites": [["Ba", "2a", 0, 0, 0], ["Ba", "2c", 0, 0.5, 0.25], ["Ti", "8g", 0.0876, 0.2332, 0.5001], ["Ti", "8g", 0.0906, 0.7361, 0.7551], ["Ti", "8g", 0.0943, 0.2457, 0.0023], ["Ti", "8g", 0.095, 0.7448, 0.2469], ["O", "8g", 0.0207, 0.6773, 0.9963], ["O", "8g", 0.0229, 0.1778, 0.2453], ["O", "8g", 0.0231, 0.6806, 0.5049], ["O", "8g", 0.0249, 0.1781, 0.7543], ["O", "8g", 0.143, 0.313, 0.2532], ["O", "8g", 0.1453, 0.8182, 0.9866], ["O", "8g", 0.1483, 0.3084, 0.7457], ["O", "8g", 0.1492, 0.812, 0.5129]], "relaxed_in": "r²SCAN+U (U = 1.4 eV on Ti)", "starting_structure": "a calculated one from the Alexandria database"}, "ground_state": {"method": "r²SCAN+U", "program": "dft", "energy_above_hull_meV_per_atom": 4, "magnetic_order": "antiferromagnetic", "kind_of_order_is_decided_in_this_method": false}, "notes_on_the_results": {"notes": ["Those differ slightly, which adds to the error of any difference between the runs, and can by itself fail a check.", "The slab of (1 0 1) gave no values. A run needed more time or memory than it was given.", "The remaining notes are on the crystal's structure and ground state.", "The crystal's relaxation began in space group I4_1/a with 50 atoms in the primitive cell, and didn't keep that symmetry.", "Against the structure on which the magnetic orders were first compared, the lowest one's relaxation shifts atoms by up to 0.07 Å."]}, "run_times": {"this_calculation": ["The learned potential PET-OMat, first guess at the structure, which DFT may not use (100 atoms): 13 s on 4 vCPUs (AMD EPYC).", "The learned potential PET-OMat, screening and relaxations of candidate slabs, 5 runs: from 14 s (at most 96 atoms) to 18 min (at most 200 atoms, 8 faces) on 16 vCPUs, summing to 34 min.", "r²SCAN+U single point, 3 runs (spin-polarised): from 18 min (100 atoms, 210 k-points) to 6.1 h (300 atoms, 30 k-points, cell with vacuum) on 32 vCPUs (Intel Xeon), summing to 8.8 h.", "r²SCAN+U single point, 5 runs (spin-polarised): from 3.4 min (100 atoms, 36 k-points) to 17 min (200 atoms, 6 k-points, cell with vacuum) on 16 vCPUs, summing to 41 min.", "r²SCAN+U relaxation in a fixed cell, 2 runs (200 atoms, spin-polarised, cell with vacuum): 45 min (6 k-points, 9 steps) and 47 min (4 k-points, 12 steps) on 32 vCPUs (Intel Xeon).", "r²SCAN+U relaxation in a fixed cell, 2 runs (100 atoms, spin-polarised): 8.4 min (36 k-points, 7 steps) and 32 min (30 k-points, 8 steps) on 16 vCPUs.", "r²SCAN+U single point, out of memory, 4 runs (spin-polarised, cell with vacuum): from 28 s (200 atoms, 36 k-points) to 95 s (300 atoms, 9 k-points) on 32 vCPUs, summing to 3.7 min.", "r²SCAN+U single point (200 atoms, 9 k-points, spin-polarised, cell with vacuum): 76 min on 32 vCPUs (Intel Xeon).", "r²SCAN+U single point, with its SCF unconverged, 2 runs (200 atoms, 9 k-points, spin-polarised, cell with vacuum): 2.8 to 4.9 h each on 32 vCPUs (Intel Xeon).", "r²SCAN+U single point with band energies, 2 runs (100 atoms, bands at 1 k-point, spin-polarised): 83 s (6 k-points) and 3.5 min (18 k-points) on 16 vCPUs (Intel Xeon).", "HSE06 single point with band energies (100 atoms, 6 k-points, bands at 3 k-points, spin-polarised): 8.9 min on 32 vCPUs (AMD EPYC).", "Together these used 657 vCPU-hours."]}}